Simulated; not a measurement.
{"film": "amorphous TeO₂", "guest": "Mn", "charge": "+2", "method": "Plane-wave PAW DFT in our DFT code, at Γ, in fixed periodic cells with one added atom of the guest. Many starts were proposed by a learned potential, and r²SCAN found every structure here, with a cutoff of 330 eV, coarse grids and a held total spin. Energies are single points at those structures, with a free spin and the program's search for lower electronic states, in r²SCAN, r²SCAN+rVV10 and PBEsol at 570 eV, and in HSE06 and DD-PBE0 at 510 eV. (The cutoffs are smooth, and the program's warnings quote their upper ends, 10% higher.) Another method may prefer another site, spin or path than r²SCAN's. DD-PBE0 is PBE0 with 1/ε∞ of exact exchange, here 0.22. A full shell with a wide gap was tested for a magnetic state only in r²SCAN. There is no spin–orbit coupling, and no thermal or zero-point term. A cell's highest filled and lowest empty Kohn–Sham levels are given where they lie at the guest, shifted for its images, which can put them outside the gap.", "cells": "The film is modelled by 6 periodic cells, with no surface, which were chosen from 8 for a low energy and a wide gap. First the learned potential PET-MAD-S 1.6 quenched them from the melt at a median rate of about 50 K/ps, with springs to keep hot anions from pairing. r²SCAN, in an earlier build of our DFT code, then aged each by keeping whichever of over 100 local disturbances lowered it, and r²SCAN+rVV10 relaxed it to zero stress. This record uses 2 of them.", "check_against_measurements": "This film and charge haven't been checked. In the method's main check, which it missed, singly charged ions' barriers in SiO₂ and As₂Se₃ were about a quarter too low. Six looser comparisons were from 56% too low to 31% too high, and four disputed or doubtful measurements were missed by factors of 2 to 9.", "known_errors": "Cells' barriers scatter by a median 21% of their mean. A missed chain leaves a barrier too high, and a missed site too low. Searched twice as hard from another seed, 11 barriers under 2.8 eV moved by a mean of 7% (37% at worst). Higher ones are usually too high: 11 moved by a mean of 12% (39% at worst), mostly downwards. The RPA, at r²SCAN's structures, differed from 113 full shells' barriers by a mean of 4%, and VASP's r²SCAN from 14 barriers by 1%. In cells four times as large, 9 barriers at charge +1 moved by a mean of 1.4%, and 3 other saddles weren't found again. Real films have rarer and deeper traps, and other defects, than a few small cells do.", "film_alone": {"atoms_in_a_cell": {"O": 68, "Te": 34}, "density_g_per_cm3": 5.61, "r²SCAN_permittivity_at_Γ_as_a_median_of_three_cells": {"static": 24.56, "optical": 4.49}, "gap_at_Γ_eV": {"r²SCAN": 3.12, "r²SCAN+rVV10": 3.09, "PBEsol": 2.74, "HSE06": 3.91, "DD-PBE0": 4.42}}, "definitions": "A cell's barrier is the highest top on the lowest chain of hops found that takes the guest from its lowest site to a site at least 10 Å away, and counts from the lowest site. The search, in r²SCAN, pulled the guest from the low sites in many directions, ran elastic bands between some of them, converged the saddles that mattered, and relaxed to both sides of each. The other methods were run only at the first site and r²SCAN's one or two highest tops, so they can miss their own highest. It's that atom's own barrier, with no field and no other defect. The charge is the whole cell's, and the barrier has no correction for its images. The film's strain energy is that of its atoms as they stand, with the guest taken away, over the untouched film. Its lasting change compares the last site with the first, each emptied and relaxed. Two of the film's atoms count as bonded up to 0.33 Å over their covalent radii's sum, unless both are Si, Ge, B or P and they share two or more N, O or C neighbours. A bond is listed as broken or made only if their distance also changes by over 0.5 Å, and a metal's contacts with metals, Si or Ge aren't listed.", "this_charge's_mean_energy_over_the_stablest_at_mid-gap_eV": {"HSE06": 0.0}, "mean_barrier_eV": {"r²SCAN": 1.67, "r²SCAN+rVV10": 1.67, "PBEsol": 1.45, "HSE06": 1.63, "DD-PBE0": 1.63}, "methods_spread_percent_of_r²SCAN's": 13, "methods_agree_on_the_cells'_order": true, "rates": {"about": "log₁₀ of the rate a second of such a move, from each method's mean barrier, with an assumed prefactor of 10¹³ a second, no field, and the film and the charge unchanged. An error of 0.2 eV is 1.5 powers of ten at 400 °C.", "100 °C": {"r²SCAN": -9.6, "r²SCAN+rVV10": -9.6, "PBEsol": -6.6, "HSE06": -9.0, "DD-PBE0": -9.0, "r²SCAN's_slowest_and_fastest_cells": [-9.7, -9.5]}, "400 °C": {"r²SCAN": 0.5, "r²SCAN+rVV10": 0.5, "PBEsol": 2.1, "HSE06": 0.8, "DD-PBE0": 0.8, "r²SCAN's_slowest_and_fastest_cells": [0.4, 0.6]}}, "by_cell": {"cell 1": {"search": "327 pulls and 9 bands met 100 sites and 26 converged saddles, in 10,599 force calls, of which the last 3,965 gained little or nothing.", "barrier_eV": {"r²SCAN": 1.66, "r²SCAN+rVV10": 1.66, "PBEsol": 1.39, "HSE06": 1.66, "DD-PBE0": 1.65, "r²SCAN in VASP 6.6.1": 1.63}, "r²SCAN": {"lowest_site": {"film's_bonds_changed": {"broken": {"Te–O": 4}, "made": {"Te–O": 2}}, "neighbours_Å": "O 2.00, O 2.01, O 2.04, O 2.07", "guest's_Bader_charge_e": 1.49, "cell's_moment_μB": 5.0, "guest's_Hirshfeld_moment_μB": 4.46, "highest_filled_level": {"over_the_film's_valence_edge_eV": 0.52, "share_on_the_guest": 0.59}, "film's_strain_energy_eV": 1.91, "atoms_within_3.6_Å_of_the_guest_xyz": "O -0.74 -1.19 1.42; O 0.53 -1.46 -1.28; O 1.54 0.63 1.19; O -0.32 2.04 0.12; Te 1.20 2.37 1.68; Te -2.99 -1.09 -0.06; Te 3.01 -0.39 -1.11; Te 0.43 -2.06 2.59; Te -0.40 -3.02 -1.77; O -2.45 2.08 -1.58; O -2.94 1.76 1.06; O -0.31 2.18 2.84"}, "highest_top": {"distance_from_the_lowest_site_Å": 10.5, "film's_bonds_changed_since_then": {"broken": {"Te–O": 2}, "made": {"Te–O": 5}}, "neighbours_Å": "O 2.03, O 2.05, O 2.08, O 2.11", "guest's_Bader_charge_e": 1.5, "cell's_moment_μB": 5.0, "guest's_Hirshfeld_moment_μB": 4.49, "highest_filled_level": {"over_the_film's_valence_edge_eV": 0.75, "share_on_the_guest": 0.55}, "film's_strain_energy_eV": 2.77}, "hops": [{"neighbours_at_the_top_Å": "O 1.91, O 1.94, O 1.97, O 2.54, Te 2.90", "neighbours_there_Å": "O 1.97, O 2.09, O 2.11, O 2.12, O 2.15", "guest_moves_Å": 2.0, "film's_largest_move_Å": 0.7}, {"neighbours_at_the_top_Å": "O 1.90, O 1.95, O 2.26, Te 2.86", "neighbours_there_Å": "O 1.99, O 2.08, O 2.17, O 2.31, O 2.45, O 2.57", "guest_moves_Å": 4.1, "film's_largest_move_Å": 1.0, "lesser_sites_passed": 2}, {"neighbours_at_the_top_Å": "O 2.00, O 2.08, O 2.20, O 2.30, O 2.50, O 2.50", "neighbours_there_Å": "O 2.00, O 2.07, O 2.22, O 2.28, O 2.42, O 2.64", "guest_moves_Å": 0.0, "film's_largest_move_Å": 2.6}, {"neighbours_at_the_top_Å": "O 1.97, O 2.01, O 2.08, O 2.20, O 2.42", "neighbours_there_Å": "O 2.04, O 2.08, O 2.11, O 2.18, O 2.27, Te 2.88", "guest_moves_Å": 4.6, "film's_largest_move_Å": 1.1, "lesser_sites_passed": 2}, {"neighbours_at_the_top_Å": "O 2.03, O 2.05, O 2.08, O 2.11", "neighbours_there_Å": "O 2.02, O 2.04, O 2.05, O 2.15, O 2.48", "guest_moves_Å": 4.1, "film's_largest_move_Å": 1.7, "lesser_sites_passed": 2}], "film's_bonds_changed_at_the_end": {"broken": {"Te–O": 4}, "made": {"Te–O": 6}}, "lasting_change_in_the_film_eV": -0.13}}, "cell 2": {"search": "225 pulls and 10 bands met 98 sites and 21 converged saddles, in 9,125 force calls, of which the last 3,934 gained little or nothing.", "barrier_eV": {"r²SCAN": 1.68, "r²SCAN+rVV10": 1.68, "PBEsol": 1.51, "HSE06": 1.61, "DD-PBE0": 1.62}, "r²SCAN": {"lowest_site": {"film's_bonds_changed": {"broken": {"Te–O": 1}}, "neighbours_Å": "O 2.07, O 2.10, O 2.12, O 2.13, O 2.14", "guest's_Bader_charge_e": 1.54, "cell's_moment_μB": 5.0, "guest's_Hirshfeld_moment_μB": 4.48, "highest_filled_level": {"over_the_film's_valence_edge_eV": 0.78, "share_on_the_guest": 0.59}, "film's_strain_energy_eV": 2.28}, "highest_top": {"distance_from_the_lowest_site_Å": 5.6, "film's_bonds_changed_since_then": {"broken": {"Te–O": 2}, "made": {"Te–O": 2}}, "neighbours_Å": "O 2.01, O 2.09, O 2.16, O 2.46, O 2.50, Te 3.00", "guest's_Bader_charge_e": 1.53, "cell's_moment_μB": 5.0, "guest's_Hirshfeld_moment_μB": 4.54, "highest_filled_level": {"over_the_film's_valence_edge_eV": 0.32, "share_on_the_guest": 0.55}, "film's_strain_energy_eV": 3.21, "atoms_within_3.6_Å_of_the_guest_xyz": "O -0.08 0.78 -1.85; O 0.23 -1.39 1.54; O -1.87 -0.96 -0.50; O -0.08 1.07 2.21; O 2.00 1.50 -0.05; O 1.10 -2.53 -0.68; Te -2.44 1.23 1.25; Te 2.11 -0.18 -2.16; O -2.64 -0.47 2.02; Te 1.50 -2.82 1.08; Te -2.58 -2.16 0.74; Te 0.23 -0.41 3.45"}, "hops": [{"top_eV": 1.14, "neighbours_at_the_top_Å": "O 1.97, O 1.97, O 2.02, O 2.34, O 2.35, Te 2.82", "next_site_eV": 0.76, "neighbours_there_Å": "O 2.00, O 2.06, O 2.06, O 2.07, O 2.25", "guest_moves_Å": 3.5, "film's_largest_move_Å": 1.5, "lesser_sites_passed": 1}, {"top_eV": 1.68, "top_is": "the highest point of a pull or a band, as no saddle converged", "neighbours_at_the_top_Å": "O 2.01, O 2.09, O 2.16, O 2.46, O 2.50, Te 3.00", "next_site_eV": 0.91, "neighbours_there_Å": "O 2.02, O 2.06, O 2.08, O 2.25, O 2.34, Te 3.34", "guest_moves_Å": 5.7, "film's_largest_move_Å": 1.0, "lesser_sites_passed": 5}, {"top_eV": 1.32, "top_is": "the highest point of a pull or a band, as no saddle converged", "neighbours_at_the_top_Å": "O 2.03, O 2.07, O 2.21, O 2.38, O 2.45, Te 2.79", "next_site_eV": 0.59, "neighbours_there_Å": "O 2.00, O 2.02, O 2.12, O 2.21, Te 3.07", "guest_moves_Å": 3.9, "film's_largest_move_Å": 1.1, "lesser_sites_passed": 2}], "film's_bonds_changed_at_the_end": {"broken": {"Te–O": 1}, "made": {"Te–O": 3}}, "lasting_change_in_the_film_eV": 0.0}}}, "doubts": ["Some of these results are doubtful; see the notes after them."], "notes_on_the_results": {"doubts": ["The highest top in cell 2 is the highest point of a pull or a band, as no saddle converged, so it's rough, and more often too high than too low."]}, "run_times": ["further relaxations at one charge, in r²SCAN at the searches' cutoff, in our DFT code, 2 runs (103 atoms): 132 to 146 s each on one H100.", "a stretch of the search for hops, in r²SCAN at the searches' cutoff, in our DFT code, 2 runs (103 atoms): 1,653 to 1,967 s each on one H100.", "single points in r²SCAN, with the search for lower states, in our DFT code, 6 runs (102 to 103 atoms): 79 to 1,105 s each on 8 vCPUs (AMD EPYC 9755).", "single points in r²SCAN, then r²SCAN+rVV10, then PBEsol, with the search for lower states, in our DFT code, 5 runs (103 atoms): 298 to 433 s each on 8 vCPUs (AMD EPYC 9755).", "single points in HSE06, then DD-PBE0, with the search for lower states, in our DFT code, 5 runs (103 atoms): 28 to 44 s each on one H100.", "relaxations of the film with the guest taken out, in r²SCAN at the searches' cutoff, in our DFT code, 2 runs (102 atoms): 468 to 694 s each on 4 vCPUs (AMD EPYC 9755).", "bands that could complete a lower chain, in r²SCAN at the searches' cutoff, in our DFT code (103 atoms): 54 s on one H100."]}